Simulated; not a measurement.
{"formula": "CeAu2Cl6", "space_group": "C2/c", "property": "Bader charges", "method": {"name": "r²SCAN+rVV10, with Bader's analysis of the density", "program": "our DFT code", "known_error": "In our tests on over 100 crystals, our DFT code's and VASP's mean charges of an element differed by 0.01 e in the median, and by about 0.3 e at most, in perchlorates, where our DFT code's match a calculation with all the electrons."}, "notes": ["Sites are numbered by element in the order of the structure's list, and are given only where an element's atoms differ by 0.05 e or more.", "A Bader charge is not an oxidation state: in a salt it's usually smaller, and in an alloy it also counts how the atoms share the space.", "Our own script averages the atoms' charges, and gives any maximum of the density on a bond between two like atoms of a non-metal or metalloid to those atoms.", "The values leave out spin–orbit coupling.", "The remaining notes are on the crystal's structure and ground state.", "r²SCAN leaves the 4f electron of trivalent Ce at the Fermi level, which can make an insulator a metal. A partly filled 4f shell has several states in r²SCAN, and a calculation can end in one that is up to 0.1 eV per atom above the lowest.", "Without a U, r²SCAN+rVV10 can turn an insulating oxide or halide with moments into a metal.", "r²SCAN+rVV10 can give a metal moments that are too large, or that the real one lacks, and can choose the wrong order."], "caution": "Some of these results are doubtful; see the notes after them.", "values": {"mean_charges_e": null}, "structure": {"cell": {"a": 12.54, "b": 12.039, "c": 6.526, "beta": 100.47}, "sites": [["Ce", "4e", 0, 0.1129, 0.25], ["Au", "8f", 0.1186, 0.4996, 0.3253], ["Cl", "8f", 0.119, 0.0635, 0.6276], ["Cl", "8f", 0.1297, 0.2375, 0.1048], ["Cl", "8f", 0.1269, 0.3648, 0.5794]], "relaxed_in": "r²SCAN+rVV10", "starting_structure": "a calculated one from the Alexandria database"}, "ground_state": {"method": "r²SCAN+rVV10", "program": "our DFT code", "energy_above_hull_meV_per_atom": 92, "magnetic_order": "ferromagnetic", "kind_of_order_is_decided_in_this_method": false}, "notes_on_the_results": {"notes": ["A run for this analysis departs from the ground state's: a moment differs by 0.58 μB. So one of the two isn't converged, or they are in different states. For that reason its figures, which follow, don't count as the crystal's values.", "Bader charges, in e, as each element's mean: Ce +2.18, Au +0.41 and Cl −0.50.", "Where an element's atoms differ, their charges by site are: Cl1 −0.61, Cl2 −0.55 and Cl3 −0.34.", "The atoms' regions have mean volumes, in Å³, of: Ce 18.2, Au 25.1 and Cl 28.9.", "The remaining notes are on the crystal's structure and ground state.", "The crystal's relaxation moved far from the starting structure.", "The magnetic order is undecided, since the lowest states are too close to rank with confidence.", "In its magnetic order, a distortion shifts atoms by up to 0.04 Å, which is averaged out in the structure that is given.", "Spin–orbit coupling takes the ground state's density of states at the Fermi level from 0.47 to 0.78 per eV per atom. So large a change may come from a sharp peak, and is then unreliable."]}, "run_times": {"this_property": ["Our DFT code, r²SCAN+rVV10 single point with Bader charges (18 atoms, 196 k-points, spin-polarised): 8.2 min on 16 vCPUs (Intel Xeon)."]}}